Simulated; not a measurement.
{"title": "The residual resistivity of NiAl (CsCl type) with Cl on sites of Ni, 11.8 for each 100 of all its sites, which is 24% of its Ni sites", "composition, at.%": {"Ni": 38.2, "Al": 50.0, "Cl": 11.8}, "the perfect crystal": "NiAl (CsCl type), Pm-3m (221)", "series": ["The residual resistivity of NiAl (CsCl type) with Cl on sites of Ni", "The residual resistivity of NiAl (CsCl type) with defects, about 12 for each 100 of all the crystal's sites", "The residual resistivity of aluminides with Cl on sites of the other element, about 12 for each 100 of all the crystal's sites"], "method": "The Kubo–Greenwood formula, summed by our own script on the levels and velocities of plane-wave PAW DFT in VASP 6.6.1, in r²SCAN, PBEsol and LDA, all on structures that PBEsol relaxed at 400 eV on 2×2×2 k-points. Each method has one self-consistent run on each cell, on 8 other inequivalent k-points, at 400 eV, with a Gaussian smearing of 0.1 eV and the PBE PAW datasets Al, Cl and Ni. These cells have no spin, since PBEsol, begun with parallel moments, had kept none over 0.15 μB by the end of its relaxation, though its iterations can lose weak ones. A periodic cell conducts perfectly by itself, so each one's conductivity, as a mean over directions, was summed with an added scattering rate η of 0.1 to 0.5 eV (a Lorentzian's half width), and fitted to 1/(ρ + aη) + cη. The result is the cells' mean ρ, and the extrapolation is our own. The atoms are at rest, so it leaves out phonons, as well as grain boundaries, surfaces, spin–orbit coupling and localisation beyond the cell.", "structures found by": "Three supercells of different shapes each had 106 Ni and 106 Al sites. In each, 25 random Ni atoms were replaced by Cl. Each cell was shaken and relaxed on the learned potential PET-MAD, and PBEsol then relaxed its atoms and its cell. The disorder is frozen in, and wasn't annealed. We didn't calculate whether the crystal would hold so much, or would hold it in this form, so a real film may instead have other defects, clusters or a second phase.", "our tests": "We compared about 680 of our results with about 3 defects for each 100 sites, in PBEsol, with the dilute limit by another method and program, which they needn't match exactly. In hosts with ample carriers, about 530 defects with no spin gave a median of 0.99 times that limit, with four fifths between 0.78 and 1.22 times, and all between 0.3 and 2.5. Another 70 weak scatterers, whose limit is under 5 µΩ·cm, gave 0.8 to 2.3 times, and 34 that were run with spin 0.2 to 1.9. In semimetals and other hosts with few carriers, 46 gave 0.1 to 3.3 times. That leaves out the cases that we call unresolved and ten whose guests lay in another place, and no larger amount was compared. The functionals share these errors, so their spread is no bound on them.", "lab check": "This method narrowly passed its lab check on crystals. r²SCAN (or PBEsol, for three with moments) was off by a factor of 1.32 on average, where our limit for passing is 1.35, against the measured residual resistivities of 21 crystals with 2 to 26% of vacancies or solutes. It gave 0.6 to 1.3 times the measured value, but 3.5 times for one nitride whose perfect crystal is unstable. It put in the right order all ten pairs that differ only in amount, and whose measured values differ by over 20%. None had interstitials or exchanged atoms, and none was of NiAl, TiN, Ru, Mo, Rh or Ir.", "doubts": ["Some of these results are doubtful; see the notes after them."], "results": {"r²SCAN": {"the residual resistivity, in µΩ·cm": 199, "the same from each cell alone, µΩ·cm": [179, 204, 213], "the same from η of 0.2 to 0.6 eV, µΩ·cm": 197, "states at the Fermi level, per eV and atom": 0.3, "the perfect crystal's states there": 0.38}, "PBEsol": {"the residual resistivity, in µΩ·cm": 182, "the same from each cell alone, µΩ·cm": [162, 184, 201], "the same from η of 0.2 to 0.6 eV, µΩ·cm": 181, "states at the Fermi level, per eV and atom": 0.33, "the perfect crystal's states there": 0.39}, "LDA": {"the residual resistivity, in µΩ·cm": 179, "the same from each cell alone, µΩ·cm": [160, 180, 198], "the same from η of 0.2 to 0.6 eV, µΩ·cm": 178, "states at the Fermi level, per eV and atom": 0.33, "the perfect crystal's states there": 0.39}}, "the methods' range, as % of their mean": 11, "the resistivity over the number of defects for each 100 of all the sites, µΩ·cm": {"r²SCAN": 17, "PBEsol": 15, "LDA": 15}, "each element's rough share of the states at the Fermi level within the atoms' spheres, in r²SCAN, %": {"Ni": 83, "Al": 13, "Cl": 4}, "the relaxed cells, in PBEsol": {"density, g/cm³": 4.73, "the perfect crystal's density, g/cm³": 6.1, "swelling over the perfect crystal with as many sites, % by volume (unsure by 0.5 points or more)": 20.6, "the largest principal strain of any cell against the perfect crystal, at equal volumes, % (unsure by up to 2 points)": 20.9, "rms move of the atoms from their sites, Å": 1.02, "shortest and typical distance from an atom of the first element to the nearest of the second, Å": {"Cl–Cl": [2.71, 2.97], "Cl–Ni": [2.15, 2.37], "Cl–Al": [2.16, 2.31], "Ni–Ni": [2.33, 2.68], "Ni–Al": [2.23, 2.38], "Al–Al": [2.52, 2.71]}}, "the first cell": {"vectors, Å": [[-0.131, -11.412, 5.74], [5.315, -6.789, -13.701], [15.225, 2.175, 1.189]], "atoms, Å": [["Al", 6.92, -11.49, -10.03], ["Al", 7.11, -17.14, -7.13], ["Al", 6.71, -14.39, -7.15], ["Al", 6.33, -14.36, -4.03], ["Al", 6.05, -11.63, -4.19], ["Al", 5.94, -11.18, -1.43], ["Al", 5.09, -10.17, 0.91], ["Al", 4.85, -10.16, 3.97], ["Al", 7.06, -8.84, -10.13], ["Al", 5.59, -9.05, -3.76], ["Al", 4.63, -6.96, -2.31], ["Al", 5.27, -7.4, 0.88], ["Al", 4.76, -7.27, 3.97], ["Al", 6.81, -5.75, -10.07], ["Al", 6.09, -13.94, -0.92], ["Al", 5.24, -4.4, -1.55], ["Al", 4.9, -4.68, 1.23], ["Al", 9.7, -11.26, -9.6], ["Al", 5.89, -12.87, 1.56], ["Al", 5.1, -1.66, -1.64], ["Al", 4.82, -1.72, 1.14], ["Al", 9.75, -16.93, -6.83], ["Al", 9.52, -14.18, -6.82], ["Al", 9.16, -14.15, -3.77], ["Al", 6.7, -11.57, -7.18], ["Al", 8.97, -11.24, -3.85], ["Al", 8.72, -11.15, -0.98], ["Al", 8.46, -10.96, 1.77], ["Al", 9.75, -8.48, -9.76], ["Al", 9.27, -8.3, -6.85], ["Al", 8.94, -8.39, -3.99], ["Al", 8.49, -8.11, -1.2], ["Al", 8.2, -7.84, 1.55], ["Al", 12.13, -13.84, -6.43], ["Al", 9.49, -5.53, -9.59], ["Al", 9.06, -5.35, -6.85], ["Al", 8.74, -5.49, -3.83], ["Al", 7.61, -5.03, 1.57], ["Al", 12.47, -11.33, -9.16], ["Al", 8.78, -13.98, -0.96], ["Al", 8.71, -2.21, -3.84], ["Al", 7.55, -1.52, 1.59], ["Al", 12.41, -8.33, -9.41], ["Al", 12.61, -5.25, -12.2], ["Al", 11.82, -13.87, -3.58], ["Al", 12.19, -11.18, -6.5], ["Al", 11.83, -11.11, -3.65], ["Al", 11.59, -10.98, -0.84], ["Al", 11.37, -10.93, 2.01], ["Al", 12.05, -8.19, -6.48], ["Al", 11.76, -8.17, -3.71], ["Al", 11.53, -8.19, -0.94], ["Al", 11.39, -8.09, 1.92], ["Al", 14.86, -14.77, -6.56], ["Al", 12.14, -5.26, -9.26], ["Al", 11.81, -5.26, -6.57], ["Al", 11.61, -5.26, -3.7], ["Al", 11.32, -5.28, -1.02], ["Al", 11.2, -5.35, 1.75], ["Al", 11.75, -2.5, -6.61], ["Al", 11.62, -2.47, -3.74], ["Al", 15.08, -6.27, -12.31], ["Al", 15.1, -8.22, -9.03], ["Al", 11.08, -10.23, 5.0], ["Al", 14.81, -13.75, -3.39], ["Al", 14.97, -10.99, -6.31], ["Al", 14.85, -11.03, -3.53], ["Al", 14.47, -10.88, -0.7], ["Al", 14.24, -10.91, 2.11], ["Al", 14.77, -8.07, -6.22], ["Al", 14.57, -8.07, -3.54], ["Al", 14.42, -8.08, -0.75], ["Al", 14.23, -8.05, 2.06], ["Al", 14.24, -8.11, 4.73], ["Al", 14.94, -5.23, -9.16], ["Al", 14.69, -5.22, -6.29], ["Al", 14.36, -5.08, -3.46], ["Al", 14.3, -5.16, -0.7], ["Al", 14.18, -5.23, 2.02], ["Al", 19.85, -12.09, -8.77], ["Al", 14.77, -2.31, -6.32], ["Al", 14.52, -2.33, -3.69], ["Al", 14.54, -2.34, -0.86], ["Al", 19.31, -9.39, -9.59], ["Al", 14.43, 0.54, -0.98], ["Al", 14.34, 0.44, 1.85], ["Al", 19.61, -14.74, -6.2], ["Al", 18.2, -10.45, -3.22], ["Al", 17.61, -10.61, -0.5], ["Al", 2.28, -13.11, 0.97], ["Al", 17.16, -9.07, -7.1], ["Al", 17.23, -7.88, -3.49], ["Al", 17.21, -7.94, -0.63], ["Al", 2.26, -10.3, 0.87], ["Al", 2.07, -10.35, 3.62], ["Al", 19.67, -6.78, -8.98], ["Al", 17.33, -5.13, -3.41], ["Al", 2.01, -7.32, -1.84], ["Al", 2.09, -7.45, 0.87], ["Al", 1.94, -7.51, 3.65], ["Al", 3.49, -15.04, -2.36], ["Al", 17.2, -2.36, -3.75], ["Al", 2.22, -4.57, -1.97], ["Al", 1.87, -4.55, 0.88], ["Al", 2.32, -1.7, -2.06], ["Al", 2.02, -1.78, 0.8], ["Cl", 18.7, -11.94, -4.75], ["Cl", 4.48, -11.04, -7.25], ["Cl", 13.64, -1.79, 1.34], ["Cl", 3.74, -5.07, -6.3], ["Cl", 5.76, -7.37, -5.35], ["Cl", 5.64, -4.47, -3.81], ["Cl", 7.26, -10.63, 4.13], ["Cl", 7.21, -9.2, -7.47], ["Cl", 8.44, -7.7, 3.85], ["Cl", 4.37, -7.92, -8.27], ["Cl", 7.4, -4.66, -0.83], ["Cl", 4.53, -5.66, -10.8], ["Cl", 9.08, -2.1, -1.58], ["Cl", 9.3, -11.34, -6.12], ["Cl", 6.4, -5.53, -7.92], ["Cl", 15.42, -12.88, -7.63], ["Cl", 18.02, -11.33, -7.8], ["Cl", 10.87, -3.53, 0.48], ["Cl", 16.47, -8.36, -10.99], ["Cl", 12.33, -1.85, -1.54], ["Cl", 17.23, -14.93, -6.0], ["Cl", 10.38, -4.47, 3.57], ["Cl", 16.9, -5.33, -5.73], ["Cl", 17.13, -5.64, -9.12], ["Cl", 17.39, -2.69, -8.15], ["Ni", 0.47, -6.17, 2.15], ["Ni", 0.63, -0.32, -0.66], ["Ni", 5.86, -15.84, -8.78], ["Ni", 3.91, -11.0, -2.82], ["Ni", 4.25, -12.25, -0.18], ["Ni", 3.8, -11.69, 2.34], ["Ni", 4.23, -10.5, -5.15], ["Ni", 3.32, -8.71, -3.23], ["Ni", 3.55, -8.71, -0.53], ["Ni", 3.7, -8.77, 2.31], ["Ni", 5.81, -7.4, -11.54], ["Ni", 3.63, -5.91, -0.44], ["Ni", 3.28, -6.01, 2.36], ["Ni", 4.79, -13.19, -2.63], ["Ni", 3.56, -3.21, -0.41], ["Ni", 3.52, -0.24, -0.51], ["Ni", 8.5, -15.62, -8.49], ["Ni", 8.03, -15.56, -5.4], ["Ni", 8.26, -12.88, -8.46], ["Ni", 7.62, -12.94, -5.44], ["Ni", 7.54, -12.7, -2.61], ["Ni", 8.7, -10.04, -11.36], ["Ni", 7.54, -9.87, -2.65], ["Ni", 5.83, -8.66, -1.31], ["Ni", 7.29, -9.63, 0.23], ["Ni", 8.42, -7.1, -11.19], ["Ni", 7.84, -6.87, -5.45], ["Ni", 7.13, -7.28, -2.95], ["Ni", 7.52, -3.78, -5.09], ["Ni", 11.42, -10.02, -11.01], ["Ni", 6.16, -0.16, 0.05], ["Ni", 10.77, -15.42, -5.17], ["Ni", 10.88, -12.57, -8.03], ["Ni", 10.27, -12.5, -2.28], ["Ni", 10.19, -12.43, 0.53], ["Ni", 10.93, -9.68, -8.06], ["Ni", 10.61, -9.64, -5.25], ["Ni", 10.21, -9.7, -2.4], ["Ni", 9.93, -9.51, 0.44], ["Ni", 9.88, -9.43, 3.11], ["Ni", 11.1, -6.81, -10.94], ["Ni", 10.76, -6.92, -8.11], ["Ni", 10.38, -6.81, -5.26], ["Ni", 10.13, -6.82, -2.41], ["Ni", 10.02, -6.88, 0.34], ["Ni", 10.2, -3.88, -5.18], ["Ni", 9.99, -3.96, -2.61], ["Ni", 13.82, -10.06, -10.53], ["Ni", 8.79, -9.43, 5.42], ["Ni", 13.47, -15.14, -4.77], ["Ni", 13.43, -12.48, -4.85], ["Ni", 13.22, -12.41, -2.11], ["Ni", 12.91, -12.39, 0.62], ["Ni", 13.57, -9.58, -7.73], ["Ni", 13.32, -9.7, -4.97], ["Ni", 13.11, -9.58, -2.23], ["Ni", 12.91, -9.48, 0.63], ["Ni", 12.74, -9.46, 3.41], ["Ni", 13.65, -6.63, -10.5], ["Ni", 13.53, -6.73, -7.8], ["Ni", 13.16, -6.56, -4.99], ["Ni", 13.03, -6.66, -2.19], ["Ni", 12.78, -6.61, 0.54], ["Ni", 13.52, -3.8, -7.78], ["Ni", 13.15, -3.78, -5.1], ["Ni", 11.98, -0.23, 1.14], ["Ni", 13.01, -9.55, 6.17], ["Ni", 16.15, -12.21, -1.78], ["Ni", 15.86, -12.14, 0.82], ["Ni", 16.14, -9.43, -4.88], ["Ni", 16.09, -9.58, -2.11], ["Ni", 15.81, -9.45, 0.75], ["Ni", 15.88, -9.51, 3.38], ["Ni", 17.58, -7.93, -9.11], ["Ni", 15.79, -6.5, -2.06], ["Ni", 15.78, -6.66, 0.77], ["Ni", 15.78, -6.75, 3.41], ["Ni", 15.89, -3.7, -2.19], ["Ni", 15.82, -3.82, 0.62], ["Ni", 16.0, -0.9, -2.26], ["Ni", 0.79, -3.01, -0.84]]}, "notes_on_the_results": {"doubts": ["In the relaxation up to 68% of a cell's atoms on sites moved by over 0.6 Å, so the lattice has partly rebuilt itself, and the name says only how it began.", "A cell changed its shape by 21%, which a film's surroundings might not allow."]}, "run_times": ["relaxations with the learned potential PET-MAD, and not DFT, 4 runs (212 atoms): 32 to 1,663 s each on 4 vCPUs (AMD EPYC).", "PBEsol test for moments, in VASP, 4 runs (212 atoms): 1,815 to 3,171 s each on 32 vCPUs (AMD EPYC, Intel Xeon).", "PBEsol relaxation, in VASP, 6 runs (212 atoms): 535 to 6,664 s each on 32 vCPUs (AMD EPYC, Intel Xeon).", "r²SCAN single point with optical matrix elements, in VASP, 6 runs (212 atoms): 2,624 to 7,838 s each on 32 vCPUs (AMD EPYC, Intel Xeon).", "PBEsol single point with optical matrix elements, in VASP, 6 runs (212 atoms): 1,692 to 3,875 s each on 32 vCPUs (AMD EPYC).", "LDA single point with optical matrix elements, in VASP, 6 runs (212 atoms): 1,559 to 3,594 s each on 32 vCPUs (AMD EPYC)."]}